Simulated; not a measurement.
{"material": "amorphous SiO₂/largely crystalline HfO₂ with an oxide layer of Y, at 10.9×10¹⁴ cations/cm²", "family": "thinner and thicker dipole layers between amorphous silica and largely crystalline hafnia", "design": {"dopant": "Y", "codopant": null, "share": 50, "cations": 12}, "added_cations_1e14_per_cm2": {"Y": 10.88}, "method": "Learned potentials made this structure. NEP89 quenched the two films, and PET-MAD relaxed them, and then, with every mass set to 25 u, melted the middle of the stack at 5000 K, held it at 3200 K for 4.5 ps, cooled it to 1400 K in 9 ps and then to 100 K, and relaxed it. r²SCAN at 500 eV (PAW, Γ point, dipole correction) then relaxed it for up to 12 steps, towards 0.12 eV/Å. Atoms tagged 0 stayed where the potentials put them, and those tagged 2 moved as one body. The undoped stacks' and crystalline oxides' values were calculated beforehand in the DFT code, with the same PAW files. A threshold shift is the vacuum step of a blank, which is the same stack with a layer of HfO₂, less this stack's. The blank's layer has as many cations as this one. What HSE06 adds to the blank is taken from a blank with eight. No cell was tested for whether bonds still join the silica to the hafnia.", "check_against_measurements": "At this dose the method failed its check. With La, Al and Y, mean shifts from the blank were 0.37 V off, where predicting no shift gives 0.29, though the three came out in the measured order. From the stack with no layer, which wasn't the check's zero, they were 0.20 V off. The measured values were interpolated or scaled from other doses, and the other elements and quantities are unchecked at this one. Measured with Y alone, in other stacks: −0.14 V for 0.1 nm of its oxide, and −0.22 V for 0.7 nm (Zheng et al., IEEE Transactions on Electron Devices, 2022).", "limits": "There is no silicon channel, gate metal or fixed charge, and the layer was put at the interface by hand. The potentials have no explicit long-range electrostatics. PET-MAD's energies favour large dipoles more than r²SCAN's do, so it probably exaggerates differences between layers. The slab's free faces can set its gap. The melt's height is fixed by an assumed volume for each oxide, which the added thickness mostly repeats.", "note": "This is one small glass. Its step scatters from glass to glass by 0.6 to 1.2 V, depending on the layer, so only the mean of many is a prediction. A state's shares are as the DFT code divides it among the atoms, and another division would give other shares.", "zero_of_the_shifts": "The blank only adds HfO₂ to HfO₂, which should shift nothing, yet its vacuum step lies 0.41 ± 0.05 V from that of the stack with no layer, for an unknown cause. So the zero of these shifts is unsure by about that much, and those from the blank were mostly more negative than the measured ones.", "threshold_shift_of_all_cells_V": {"mean": -0.667, "standard_error": 0.079, "cells": 128, "mean_from_the_stack_with_no_layer": -0.257}, "r2SCAN": {"vacuum_step_hafnia_less_silica_eV": -1.382, "slab_gap_eV": 3.814, "highest_filled_state_shares": {"Si": 0.0, "O": 0.95, "Hf": 0.01, "Y": 0.03}, "lowest_empty_state_shares": {"Si": 0.0, "O": 0.41, "Hf": 0.58, "Y": 0.01}, "threshold_shift_V": -0.305, "largest_force_left_eV_per_angstrom": 0.628, "dopants": {"Y": {"effective_coordination_number": 5.51, "oxygen_bond_angstrom": 2.284, "share_of_its_oxygens_on_Si": 0.33, "share_of_its_oxygens_on_Hf": 0.5}}, "Si_O_Si_bridges": 43, "oxygens_on_one_Si": 10, "O_O_bonds": 0}, "structure_from_the_learned_potentials": {"cell_angstrom": [10.5, 10.5, 31.0], "elements": "Si O Si O O O O O O Si O O O O Si Si O Si O Si O O O O Si O Si Si O O Si O O Si Si Si O O O Si O Si O O O Si Si Si Si O O O O O O O O O O O Si Si O O Si O O Si O O O O Hf O O O O O O O O O O O Hf Hf Hf O Hf O O O O O Hf Hf O O Hf O Hf O O O Hf O O O O Hf Hf O O Hf O O O O Hf Hf O O Hf Hf O O Hf O O Hf O O O Hf Hf O O O Hf O Hf O Hf O O Y Y O O Y O O Y O Y O Y Y O Y O Y O O O Y O O O Y O O O Y", "tags": "111010101100101011100001100001100000100110101101111001101110001000011100111121222112111212221112212122221211222122212111211211122111122112212222111111111111111111111111111111", "positions_angstrom": [[0.439, 2.02, 14.888], [0.201, 1.019, 10.664], [1.558, 7.646, 10.559], [9.895, 1.526, 6.385], [6.276, 6.135, 11.974], [2.95, 8.216, 5.663], [5.16, 8.467, 14.274], [3.954, 6.67, 9.087], [9.896, 3.031, 12.206], [10.157, 1.416, 12.128], [7.539, 0.433, 5.616], [5.524, 9.154, 5.588], [2.753, 8.698, 10.03], [8.316, 4.594, 8.028], [7.692, 9.948, 11.704], [4.426, 3.384, 8.91], [3.357, 4.581, 12.004], [7.165, 4.836, 9.159], [2.083, 2.684, 10.566], [0.412, 2.685, 6.928], [1.203, 8.597, 7.574], [1.874, 0.763, 8.552], [1.94, 2.366, 6.511], [7.115, 6.46, 9.514], [6.667, 7.305, 10.827], [10.326, 4.081, 6.363], [7.068, 9.426, 6.058], [8.041, 10.284, 8.657], [0.317, 2.795, 8.556], [3.553, 1.975, 12.675], [7.219, 4.707, 12.178], [9.375, 7.399, 7.608], [2.1, 6.208, 7.157], [9.219, 7.242, 5.991], [4.06, 9.236, 6.317], [2.875, 1.327, 7.362], [7.477, 4.2, 10.64], [3.12, 4.274, 8.582], [8.546, 5.795, 5.666], [6.234, 9.661, 14.247], [5.584, 0.436, 15.083], [1.636, 7.568, 6.384], [5.365, 8.237, 10.434], [5.764, 4.244, 8.557], [0.632, 4.999, 13.959], [3.386, 3.054, 11.515], [8.265, 1.59, 6.493], [4.128, 8.237, 9.326], [9.896, 4.215, 13.378], [4.619, 2.934, 10.436], [7.526, 10.383, 10.162], [0.289, 7.352, 5.458], [3.415, 0.221, 6.318], [6.575, 3.679, 13.214], [9.577, 3.097, 14.72], [9.588, 9.929, 8.322], [6.454, 10.27, 12.706], [0.548, 1.177, 13.497], [1.918, 7.418, 12.092], [7.849, 1.303, 8.072], [10.303, 8.498, 8.371], [2.657, 5.803, 8.632], [1.579, 6.192, 9.758], [7.112, 9.356, 7.69], [8.732, 4.411, 6.484], [4.313, 8.902, 7.868], [8.168, 8.371, 5.456], [1.141, 1.827, 9.594], [8.873, 0.407, 12.335], [0.135, 8.236, 9.961], [4.19, 2.051, 8.008], [7.878, 3.098, 5.992], [3.953, 9.89, 20.15], [7.665, 5.871, 21.855], [0.646, 6.011, 21.85], [7.652, 0.641, 21.866], [0.65, 4.246, 25.543], [3.842, 2.309, 18.224], [4.151, 4.247, 25.543], [0.651, 9.496, 25.543], [9.403, 1.837, 23.534], [4.116, 0.623, 21.891], [4.032, 3.047, 21.053], [7.651, 9.495, 25.542], [0.571, 7.541, 17.699], [7.549, 4.428, 19.856], [5.815, 6.811, 21.356], [4.152, 9.495, 25.543], [2.483, 6.9, 21.224], [5.902, 9.813, 23.723], [5.9, 1.84, 23.534], [9.402, 9.812, 23.722], [0.373, 5.54, 17.389], [5.77, 5.527, 19.788], [2.337, 1.982, 21.478], [2.4, 8.345, 25.114], [4.148, 7.055, 25.481], [4.113, 5.897, 21.985], [9.402, 3.096, 25.116], [0.722, 3.139, 21.235], [4.152, 5.68, 24.013], [7.653, 4.246, 25.544], [7.654, 7.054, 25.484], [4.153, 1.806, 25.49], [7.764, 9.927, 20.184], [2.401, 4.564, 23.725], [7.16, 7.996, 20.316], [9.427, 0.636, 19.852], [9.402, 4.56, 23.721], [5.902, 3.095, 25.116], [9.402, 8.344, 25.114], [0.868, 3.0, 18.103], [0.651, 7.054, 25.487], [4.153, 0.433, 24.018], [2.396, 7.091, 23.529], [7.578, 3.143, 21.513], [0.652, 1.805, 25.489], [2.94, 0.17, 15.89], [9.405, 6.944, 21.334], [0.623, 9.757, 20.215], [2.403, 1.843, 23.535], [1.788, 2.816, 15.306], [9.421, 2.06, 21.304], [2.401, 3.097, 25.118], [2.676, 5.313, 19.879], [0.804, 7.411, 19.722], [5.854, 1.985, 21.349], [5.903, 4.563, 23.725], [5.902, 7.088, 23.531], [4.193, 4.095, 19.133], [4.41, 7.987, 20.544], [9.165, 3.258, 19.522], [7.432, 9.786, 18.214], [7.653, 0.43, 24.016], [0.651, 5.682, 24.013], [2.256, 8.945, 21.088], [2.109, 7.487, 16.463], [7.651, 1.804, 25.485], [0.653, 0.432, 24.016], [3.798, 4.866, 17.339], [7.654, 5.679, 24.014], [9.405, 7.088, 23.531], [5.901, 8.345, 25.113], [2.402, 9.816, 23.726], [2.253, 0.7, 19.88], [3.968, 8.672, 16.258], [9.318, 3.275, 17.282], [9.454, 8.888, 21.023], [10.486, 1.152, 16.162], [7.406, 7.209, 18.087], [9.029, 5.929, 19.667], [7.727, 9.654, 14.898], [5.448, 5.184, 16.057], [5.704, 7.232, 16.878], [1.991, 5.19, 15.788], [6.103, 2.945, 19.391], [5.744, 1.271, 17.753], [3.753, 1.778, 14.73], [4.201, 9.907, 18.186], [0.606, 4.655, 19.495], [0.602, 0.648, 21.893], [7.1, 2.058, 14.633], [5.857, 0.39, 20.046], [7.83, 1.707, 16.731], [0.674, 9.674, 18.186], [1.968, 1.149, 17.612], [9.233, 7.945, 17.098], [7.556, 4.824, 17.711], [3.829, 5.783, 14.724], [8.913, 10.109, 16.651], [5.48, 2.923, 15.761], [7.752, 8.301, 11.547], [8.639, 5.143, 12.916], [3.785, 6.472, 12.714]]}, "structure_after_r2SCAN": {"cell_angstrom": [10.5, 10.5, 31.0], "elements": "Si O Si O O O O O O Si O O O O Si Si O Si O Si O O O O Si O Si Si O O Si O O Si Si Si O O O Si O Si O O O Si Si Si Si O O O O O O O O O O O Si Si O O Si O O Si O O O O Hf O O O O O O O O O O O Hf Hf Hf O Hf O O O O O Hf Hf O O Hf O Hf O O O Hf O O O O Hf Hf O O Hf O O O O Hf Hf O O Hf Hf O O Hf O O Hf O O O Hf Hf O O O Hf O Hf O Hf O O Y Y O O Y O O Y O Y O Y Y O Y O Y O O O Y O O O Y O O O Y", "tags": "111010101100101011100001100001100000100110101101111001101110001000011100111121222112111212221112212122221211222122212111211211122111122112212222111111111111111111111111111111", "positions_angstrom": [[-0.165, 1.721, 14.647], [-0.025, 0.922, 10.478], [1.462, 7.635, 10.55], [9.895, 1.526, 6.385], [6.018, 6.101, 11.848], [2.95, 8.216, 5.663], [4.478, 8.079, 13.598], [3.954, 6.67, 9.087], [9.441, 2.855, 11.922], [9.84, 1.284, 11.903], [7.539, 0.433, 5.616], [5.524, 9.154, 5.588], [2.693, 8.653, 10.045], [8.316, 4.594, 8.028], [7.442, 9.831, 11.661], [4.426, 3.384, 8.91], [3.198, 4.265, 12.14], [7.151, 4.824, 9.151], [2.082, 2.353, 10.685], [0.412, 2.685, 6.928], [1.203, 8.597, 7.574], [1.874, 0.763, 8.552], [1.94, 2.366, 6.511], [7.088, 6.443, 9.484], [6.532, 7.259, 10.767], [10.326, 4.081, 6.363], [7.068, 9.426, 6.058], [8.041, 10.284, 8.657], [0.317, 2.795, 8.556], [3.974, 1.689, 12.556], [6.898, 4.692, 12.141], [9.375, 7.399, 7.608], [2.1, 6.208, 7.157], [9.219, 7.242, 5.991], [4.06, 9.236, 6.317], [2.875, 1.327, 7.362], [7.296, 4.156, 10.641], [3.12, 4.274, 8.582], [8.546, 5.795, 5.666], [5.578, 9.202, 13.904], [4.786, -0.164, 14.803], [1.636, 7.568, 6.384], [5.337, 8.291, 10.351], [5.764, 4.244, 8.557], [0.389, 4.622, 13.53], [3.433, 2.828, 11.522], [8.265, 1.59, 6.493], [4.073, 8.248, 9.315], [9.518, 3.98, 13.13], [4.626, 2.93, 10.42], [7.419, 10.317, 10.125], [0.289, 7.352, 5.458], [3.415, 0.221, 6.318], [6.112, 3.789, 13.212], [9.148, 2.896, 14.435], [9.588, 9.929, 8.322], [6.11, 10.168, 12.561], [0.336, 1.119, 13.201], [1.643, 7.43, 12.102], [7.849, 1.303, 8.072], [10.303, 8.498, 8.371], [2.657, 5.803, 8.632], [1.588, 6.169, 9.777], [7.112, 9.356, 7.69], [8.732, 4.411, 6.484], [4.313, 8.902, 7.868], [8.168, 8.371, 5.456], [1.071, 1.75, 9.581], [8.614, 0.272, 12.301], [0.058, 8.203, 9.946], [4.19, 2.051, 8.008], [7.878, 3.098, 5.992], [2.944, 9.272, 19.62], [6.622, 5.245, 21.32], [-0.41, 5.382, 21.325], [6.595, 0.027, 21.36], [-0.416, 3.616, 25.016], [2.896, 1.68, 17.745], [3.085, 3.617, 25.016], [-0.415, 8.866, 25.017], [8.337, 1.207, 23.007], [3.081, -0.001, 21.376], [3.003, 2.428, 20.572], [6.585, 8.865, 25.016], [-0.401, 6.956, 17.254], [6.529, 3.837, 19.39], [4.76, 6.202, 20.834], [3.086, 8.865, 25.017], [1.446, 6.298, 20.708], [4.836, 9.183, 23.197], [4.834, 1.21, 23.007], [8.336, 9.182, 23.196], [-0.526, 4.951, 16.921], [4.739, 4.905, 19.311], [1.305, 1.362, 20.964], [1.334, 7.715, 24.588], [3.082, 6.425, 24.954], [3.062, 5.282, 21.467], [8.336, 2.466, 24.589], [-0.313, 2.518, 20.762], [3.086, 5.05, 23.486], [6.587, 3.616, 25.017], [6.588, 6.424, 24.957], [3.087, 1.176, 24.964], [6.736, 9.343, 19.683], [1.335, 3.934, 23.198], [6.13, 7.418, 19.844], [8.393, 0.055, 19.35], [8.336, 3.93, 23.194], [4.836, 2.465, 24.59], [8.336, 7.714, 24.588], [-0.159, 2.333, 17.74], [-0.415, 6.424, 24.961], [3.087, -0.197, 23.491], [1.33, 6.461, 23.003], [6.54, 2.533, 21.032], [-0.414, 1.175, 24.963], [2.029, -0.5, 15.405], [8.363, 6.355, 20.821], [-0.399, 9.158, 19.717], [1.337, 1.213, 23.009], [1.179, 2.36, 15.269], [8.387, 1.466, 20.795], [1.335, 2.467, 24.592], [1.653, 4.708, 19.349], [-0.247, 6.84, 19.267], [4.819, 1.366, 20.836], [4.837, 3.933, 23.199], [4.836, 6.458, 23.005], [3.219, 3.472, 18.657], [3.364, 7.359, 20.017], [8.126, 2.686, 19.043], [6.484, 9.271, 17.706], [6.587, -0.2, 23.49], [-0.415, 5.052, 23.487], [1.234, 8.337, 20.58], [1.234, 6.975, 16.192], [6.585, 1.174, 24.959], [-0.413, -0.198, 23.49], [3.051, 4.326, 16.903], [6.588, 5.049, 23.488], [8.339, 6.458, 23.005], [4.835, 7.715, 24.587], [1.336, 9.186, 23.2], [1.248, 0.08, 19.385], [3.123, 8.009, 15.736], [8.356, 2.77, 16.771], [8.421, 8.294, 20.505], [9.669, 0.663, 15.635], [6.548, 6.69, 17.618], [8.007, 5.349, 19.149], [6.978, 8.84, 14.582], [4.739, 4.643, 15.644], [4.91, 6.735, 16.384], [1.338, 4.793, 15.504], [5.118, 2.349, 18.892], [4.823, 0.676, 17.189], [2.8, 1.121, 14.344], [3.213, 9.271, 17.683], [-0.411, 4.048, 19.036], [-0.439, 0.026, 21.378], [5.942, 1.709, 13.991], [4.832, -0.214, 19.528], [6.939, 1.231, 16.062], [-0.359, 9.122, 17.693], [1.052, 0.539, 17.157], [8.31, 7.405, 16.601], [6.555, 4.275, 17.188], [3.128, 5.785, 14.582], [8.082, 9.633, 16.235], [4.441, 2.364, 15.328], [7.608, 8.209, 11.55], [8.322, 5.037, 12.868], [3.422, 6.311, 12.583]]}, "run_times": ["melt and quench of 2 cells with the learned potential PET-MAD, 64 runs (174 atoms): 2,222 to 5,512 s each on 4 vCPUs (AMD EPYC, Intel Xeon).", "r²SCAN relaxation, 128 runs (174 atoms): 111 to 937 s each on 16 vCPUs (AMD EPYC, Intel Xeon).", "HSE06 single point, 4 runs (174 atoms): 446 to 554 s each on 16 vCPUs (AMD EPYC)."]}